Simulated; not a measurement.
{"formula": "BaFeSi4O10", "space_group": "P4/ncc", "property": "the elastic constants, and the bulk, shear and Young's moduli, in a hybrid", "method": {"name": "small strains in a hybrid, starting from the crystal as relaxed in r²SCAN0", "program": "dft", "run_in": "r²SCAN0", "as_run": ["The DFT code strained the relaxed crystal in r²SCAN0. Its stresses aren't corrected for its coarse k-mesh, since we make no such correction for a magnetic insulator."], "by_quantity": ["bulk modulus: r²SCAN0, Hill's mean"], "in_general": "The crystal is strained slightly along each independent direction, in the hybrid that relaxed it and its own magnetic order. Each cell's atoms are relaxed on a coarse k-mesh, and r²SCAN's change of stress on a fine one corrects for that, except in a magnetic or correlated insulator, or where a strain nearly closes r²SCAN's gap. The moduli are Hill's means at 0 K. The DFT code relaxes the crystal and each strained cell's atoms, and gives the stresses. Our own scripts combine them and fit the constants."}, "notes": ["The DFT code strained the relaxed crystal in r²SCAN0. Its stresses aren't corrected for its coarse k-mesh, since we make no such correction for a magnetic insulator."], "values": {"bulk_modulus_in_GPa": 93, "shear_modulus_in_GPa": 31, "Young's_modulus_in_GPa": 84}, "structure": {"origin_choice": 2, "cell": {"a": 7.514, "c": 16.116}, "sites": [["Ba", "4b", 0.75, 0.25, 0], ["Fe", "4c", 0.25, 0.25, 0.0919], ["Si", "16g", 0.0178, 0.0662, 0.3454], ["O", "8f", 0.5284, 0.4716, 0.25], ["O", "16g", 0.0038, 0.221, 0.8627], ["O", "16g", 0.0246, 0.1126, 0.0905]], "relaxed_in": "r²SCAN0", "starting_structure": "a measured one from the Crystallography Open Database"}, "notes_on_the_results": {"notes": ["Elastic constants in GPa (atoms relaxed under strains of about 1%, x along a and y in the plane of a and b): C₁₁ = 179, C₁₂ = 99.8, C₁₃ = 61.8, C₃₃ = 97.5, C₄₄ = 19.9, C₆₆ = 50.3.", "A polycrystal, by Hill's mean: bulk modulus 93.3 GPa, shear modulus 30.9 GPa, Young's modulus 83.5 GPa, Poisson's ratio 0.35."]}, "run_times": {"this_calculation": ["r²SCAN0 relaxation in a fixed cell for the elastic constants (64 atoms, 4 k-points, spin-polarised, 2 steps): 69 s on 16 vCPUs (AMD EPYC).", "r²SCAN0 relaxation in a fixed cell for the elastic constants, 4 runs (64 atoms, 4 k-points, spin-polarised): from 61 s (5 steps) to 3.0 min (6 steps) on 32 vCPUs, summing to 8.0 min.", "Together these used 4.6 vCPU-hours."]}}